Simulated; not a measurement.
{"formula": "NaLiZnS2", "space_group": "P3m1", "property": "orbital make-up of the electronic states", "method": {"name": "r²SCAN, with Löwdin's projections of the states", "program": "our DFT code", "known_error": "In our tests on 61 crystals, our DFT code and VASP agreed within 0.05 eV on a centre and 1 point on a share nine times in ten, but another choice of orbitals often changes a share by 10 to 60% of itself, and typically moves a centre by 0.1 eV, or by 0.3 for an early metal's d and 0.7 for a metal's p."}, "notes": ["Our DFT code projects the states on free atoms' orbitals, made orthogonal by Löwdin's method, and our own script averages over energy, so counts and shares are approximate.", "A shell's centre is the mean energy of the middle 80% of its filled states, over all its element's atoms, and its marks are the means around their 10% and 90% points. Its count includes its share of the bonds, so a formally empty shell has one too.", "In our tests against measurement (in arXiv:1505.05245 and arXiv:2007.11150), r²SCAN put the d states of Zn and Cd 1.6 to 3.2 eV too high.", "Energies are from the valence-band top, and states are counted down to −17 eV. A shell may have gaps between its marks, so its centre is a mean and needn't be a level. Weight in a distant band can pull a mark far out, and the centre too.", "The shares of the highest filled and the lowest empty state are means over any states that are degenerate with them. Those within 0.3 eV can differ, since a flatter band nearby can outweigh that state.", "The remaining notes are on the crystal's structure and ground state.", "The gap in r²SCAN is typically 20 to 30% too narrow, by our tests."], "caution": "Some of these results are doubtful; see the notes after them.", "values": {"filled_shells": {"Zn 3d": {"electrons_per_atom": 10.0, "centre_eV": -6.16, "lower_mark_eV": -6.4, "upper_mark_eV": -5.7}, "S 3p": {"electrons_per_atom": 5.3, "centre_eV": -1.81, "lower_mark_eV": -4.3, "upper_mark_eV": -0.5}}, "shares_within_0.3_eV_of_the_valence_band_top_percent": {"S 3p": 96, "Zn 3d": 2, "the rest": 2}, "shares_within_0.3_eV_of_the_conduction_band_bottom_percent": {"S 3p": 9, "the rest": 91}, "shares_of_the_highest_filled_state_percent": {"S 3p": 97, "Zn 3d": 2, "the rest": 1}, "shares_of_the_lowest_empty_state_percent": {"S 3p": 4, "the rest": 96}}, "structure": {"cell": {"a": 3.944, "c": 6.753}, "sites": [["Na", "1a", 0, 0, 0], ["Li", "1b", "1/3", "2/3", 0.3314], ["Zn", "1c", "2/3", "1/3", 0.5883], ["S", "1b", "1/3", "2/3", 0.7103], ["S", "1c", "2/3", "1/3", 0.2469]], "relaxed_in": "r²SCAN", "starting_structure": "a calculated one from the Materials Project"}, "ground_state": {"method": "r²SCAN", "program": "our DFT code", "energy_above_hull_meV_per_atom": 0, "magnetic_order": "none"}, "notes_on_the_results": {"notes": ["The rest of the states lies in shells that aren't named, such as most elements' outer s, or in no orbital, as between the atoms. At the conduction-band bottom it is so large that the named shells are a poor description. Most metals' empty p shells aren't projected on, so their neighbours' counts and shares take in part of that weight."]}, "run_times": {"this_property": ["Our DFT code, r²SCAN single point with density of states (5 atoms, 256 k-points, 2,048-point k-mesh for the density of states): 12 s on 4 vCPUs (AMD EPYC)."]}}